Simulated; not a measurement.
{"formula": "SrMg2Cd4", "space_group": "I4/mmm", "property": "electric field gradients and quadrupole couplings", "method": {"name": "r²SCAN", "program": "dft", "known_error": "In our tests on 74 crystals, 83 quadrupole couplings of various elements lay typically 10% from the measured ones, and within 25% four times in five, though small ones can be far off."}, "notes": ["The gradients are for atoms at rest. Vzz is the tensor's principal value of largest size. A coupling is the size of eQVzz/h, for the isotope's tabulated quadrupole moment Q (Stone, IAEA, INDC(NDS)-0833, 2021)."], "caution": "Some of these results are doubtful; see the notes after them.", "structure": {"cell": {"a": 7.544, "c": 5.876}, "sites": [["Sr", "2a", 0, 0, 0], ["Mg", "4d", 0, 0.5, 0.25], ["Cd", "8h", 0.3088, 0.3088, 0]], "relaxed_in": "r²SCAN", "starting_structure": "a calculated one from the Open Quantum Materials Database"}, "values": {"sites": {"Sr": {"Vzz_1e21_V_per_m2": 0.2, "asymmetry": 0.0, "isotope": "87Sr", "quadrupole_coupling_size_MHz": 1.47, "highest_NQR_line_MHz": 0.246}, "Mg": {"Vzz_1e21_V_per_m2": -0.33, "asymmetry": 0.0, "Vzz_axis": "along c (towards a neighbouring Mg)", "isotope": "25Mg", "quadrupole_coupling_size_MHz": 1.59, "highest_NQR_line_MHz": 0.478}, "Cd": {"Vzz_1e21_V_per_m2": -2.64, "asymmetry": 0.75}}}, "ground_state": {"method": "r²SCAN", "program": "dft", "energy_above_hull_meV_per_atom": 0, "magnetic_order": "none"}, "notes_on_the_results": {"notes": ["At Sr and Cd, a coarser mesh of k-points may change the gradient by up to a quarter, or by 0.04 × 10²¹ V/m² where it is small."]}, "run_times": {"this_property": ["r²SCAN single point with electric field gradients (7 atoms, 14×14×14 k-mesh): 22 s on 16 vCPUs (Intel Xeon).", "r²SCAN single point with electric field gradients (7 atoms, 11×11×11 k-mesh): 19 s on 4 vCPUs (Intel Xeon).", "Together these used 7.1 vCPU-minutes."]}}